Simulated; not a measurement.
{"formula": "PrPmV2O8", "space_group": "I-4m2", "property": "effective masses", "method": {"name": "r²SCAN without spin–orbit coupling or phonons, as the bare bands' conductivity masses, averaged over each edge's carriers at 300 K", "program": "Our DFT code and BoltzTraP2 26.3.1"}, "notes": ["A carrier's mass is the harmonic mean over directions.", "The distance to the next band is the least at one k-point, among the states within 0.1 eV of the edge.", "Real 4f levels, which are left out, can lie within the gap, and then take the place of a band edge.", "The remaining notes are on the crystal's structure and ground state.", "Pr and Pm are calculated as trivalent, with their 4f electrons held in the core, so those moments and levels are left out. Their PAW files are pslibrary's, regenerated with an added f projector that was set by agreement with VASP.", "Pr's filled 4f level can really lie above the anions' bands, and narrow the gap greatly.", "The gap in r²SCAN is usually too narrow, unless a real 4f level lies inside it."], "caution": "Some of these results are doubtful; see the notes after them.", "structure": {"cell": {"a": 7.365, "c": 6.44}, "sites": [["Pr", "2a", 0, 0, 0], ["Pm", "2c", 0, 0.5, 0.25], ["V", "2b", 0, 0, 0.5], ["V", "2d", 0, 0.5, 0.75], ["O", "8i", 0.1806, 0, 0.667], ["O", "8i", 0.3222, 0, 0.0796]], "relaxed_in": "r²SCAN", "starting_structure": "a calculated one from the Alexandria database"}, "values": {"electron_mass_mₑ": 1.1, "electron_masses_by_direction_mₑ": {"in the ab plane": 1.3, "along c": 0.96}, "electron_density_of_states_mass_mₑ": 1.1, "effective_density_of_conduction_states_at_300_K_per_cm3": 3e+19, "conduction_bottom_at": "Γ", "distance_to_the_next_conduction_band_eV": 0.71, "hole_mass_mₑ": 4.2, "hole_masses_by_direction_mₑ": {"in the ab plane": 3.4, "along c": 7.2}, "hole_density_of_states_mass_mₑ": 7.8, "effective_density_of_valence_states_at_300_K_per_cm3": 5.5e+20, "valence_top_at": "Γ", "distance_to_the_next_valence_band_eV": 0.0}, "ground_state": {"method": "r²SCAN", "program": "our DFT code", "energy_above_hull_meV_per_atom": 2, "magnetic_order_without_4f_moments": "none"}, "notes_on_the_results": {"on_the_method": {"known_error": "We have no test on bands as narrow as its holes', whose masses depend strongly on the functional, and whose real carriers often hop as small polarons."}}, "run_times": {"this_property": ["Our DFT code, r²SCAN single point with band energies, 3 runs (12 atoms, 45 k-points): from 10 s (bands at 1 k-point) to 32 s (bands at 71 k-points) on 4 vCPUs (Intel Xeon), summing to 62 s.", "Our DFT code, r²SCAN single point with band energies, 4 runs (12 atoms, 45 k-points): from 16 s (bands at 253 k-points) to 37 s (bands at 320 k-points) on 16 vCPUs (Intel Xeon), summing to 96 s.", "BoltzTraP2, band interpolation and Boltzmann transport (12 atoms, 7 bands, 563 irreducible k-points): 31 s on 4 vCPUs (Intel Xeon).", "Together these used 32 vCPU-minutes."]}}